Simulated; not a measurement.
{"formula": "Hf4NiGa", "space_group": "P4/mcc", "property": "magnetic moments under pressure", "method": {"name": "r²SCAN, from cells of slightly less and more volume with the shape and atoms relaxed, at 0 K", "program": "dft", "known_error": "In our tests of r²SCAN on three strongly magnetic metals, the net moment's fall with pressure was within 12% of the measured one in two of them, but three times too small in YFe₂, and in 29 crystals whose d ln m/d ln V was 1 or more, another meta-GGA found no magnetic order in half, and typically differed by a factor of two in the rest."}, "notes": ["The values leave out spin–orbit coupling."], "caution": "Some of these results are doubtful; see the notes after them.", "values": {"log_moment_slope_with_log_volume": null, "hydrostatic_bulk_modulus_GPa": 130}, "structure": {"cell": {"a": 6.546, "c": 5.244}, "sites": [["Hf", "8m", 0.1513, 0.3321, 0], ["Ni", "2a", 0, 0, 0.25], ["Ga", "2c", 0.5, 0.5, 0.25]], "relaxed_in": "r²SCAN", "starting_structure": "a calculated one from the Alexandria database"}, "ground_state": {"method": "r²SCAN", "program": "dft", "energy_above_hull_meV_per_atom": 26, "magnetic_order": "ferromagnetic", "kind_of_order_is_decided_in_this_method": false}, "notes_on_the_results": {"notes": ["With 2% less and more volume (steps of 0.02 in ln V), and the shape and atoms relaxed, in the same magnetic order, the pressure changes by +2.71 and −2.50 GPa, which is a bulk modulus of 130 GPa. Each 1% of volume changes a by 0.30% and c by 0.39%.", "The integral of the spin density's size, which is 0.11 μB per atom, changes by +1.74% when squeezed and by −4.69% when stretched. Those make no single slope, as where the spin state changes. The squeezed side alone gives a d ln m/d ln V of −0.87 and the stretched side −2.35, and neither counts as a result.", "The remaining notes are on the crystal's structure and ground state.", "The magnetic order is undecided, since the lowest states are too close to rank with confidence. DFT often gives a metal weak moments that the real one lacks, so this one's may not be real."]}, "run_times": {"this_property": ["r²SCAN relaxation in a fixed cell, 5 runs (12 atoms, 384 k-points, spin-polarised): from 26 s (1 step) to 2.0 min (4 steps) on 16 vCPUs (Intel Xeon), summing to 6.2 min."]}}